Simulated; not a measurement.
{"formula": "C15H18O2S", "space_group": "P2_1", "property": "spin–orbit splittings at the band edges", "method": {"name": "r²SCAN with spin–orbit coupling", "program": "dft", "known_error": "In our tests on 11 semiconductors with no atom heavier than tellurium, r²SCAN's split-off energies were typically 5% under the measured ones (in Carrier and Wei, arXiv:cond-mat/0403409), while its gaps are usually too narrow, and its spin splittings have had only one test against measurement (Sakano et al., arXiv:1205.3005)."}, "notes": ["The bands, and so the gap, were made self-consistent with spin–orbit coupling, with no atom moved.", "Coordinates of k are in the reciprocal axes of the conventional cell.", "The remaining notes are on the crystal's structure and ground state.", "In a crystal of molecules, the gap in r²SCAN+rVV10 was typically 35 to 45% narrower than by G₀W₀ in our tests."], "structure": {"cell": {"a": 7.501, "b": 5.207, "c": 17.246, "beta": 97.36}, "sites": [["C", "2a", 0.0021, 0, 0.1498], ["C", "2a", 0.0307, 0.7083, 0.2651], ["C", "2a", 0.0885, 0.3945, 0.7822], ["C", "2a", 0.1243, 0.6688, 0.9042], ["C", "2a", 0.1582, 0.7708, 0.3231], ["C", "2a", 0.1642, 0.8685, 0.4929], ["C", "2a", 0.1925, 0.862, 0.5742], ["C", "2a", 0.2404, 0.0656, 0.4533], ["C", "2a", 0.291, 0.054, 0.6163], ["C", "2a", 0.301, 0.5289, 0.9274], ["C", "2a", 0.3402, 0.2581, 0.4951], ["C", "2a", 0.3629, 0.2533, 0.5763], ["C", "2a", 0.3759, 0.4298, 0.8546], ["C", "2a", 0.4036, 0.5706, 0.1521], ["C", "2a", 0.4489, 0.7958, 0.1244], ["H", "2a", 0.0148, 0.5075, 0.2484], ["H", "2a", 0.0088, 0.5857, 0.9962], ["H", "2a", 0.0447, 0.8374, 0.1164], ["H", "2a", 0.0824, 0.722, 0.4611], ["H", "2a", 0.1203, 0.5557, 0.7447], ["H", "2a", 0.1234, 0.1055, 0.1729], ["H", "2a", 0.1337, 0.7072, 0.6043], ["H", "2a", 0.1515, 0.8481, 0.8745], ["H", "2a", 0.2434, 0.6253, 0.3539], ["H", "2a", 0.2794, 0.3654, 0.9652], ["H", "2a", 0.3095, 0.0517, 0.6797], ["H", "2a", 0.2737, 0.4851, 0.1327], ["H", "2a", 0.3544, 0.8981, 0.0822], ["H", "2a", 0.3986, 0.6571, 0.9601], ["H", "2a", 0.3979, 0.5969, 0.8175], ["H", "2a", 0.4018, 0.4096, 0.4646], ["H", "2a", 0.4391, 0.4051, 0.6084], ["H", "2a", 0.5059, 0.9674, 0.8048], ["O", "2a", 0.0419, 0.7441, 0.9712], ["O", "2a", 0.251, 0.2631, 0.8106], ["S", "2a", 0.2103, 0.0878, 0.3501]], "relaxed_in": "r²SCAN+rVV10", "starting_structure": "a measured one from the Crystallography Open Database"}, "values": {"r²SCAN_gap_without_the_coupling_eV": 3.48, "r²SCAN_gap_with_the_coupling_eV": 3.48, "valence_top_at": "zone-boundary point k = (0.5, 0, −0.5)", "conduction_bottom_at": "near k = (0, 0, 0.46)", "valence_spin_splitting_meV": 0, "valence_spin_splitting_coefficient_α_eV_Å": "under 0.05", "conduction_spin_splitting_meV": 0, "conduction_spin_splitting_coefficient_α_eV_Å": "under 0.05"}, "ground_state": {"method": "r²SCAN+rVV10", "program": "dft", "energy_above_hull_meV_per_atom": 187, "magnetic_order": "none"}, "notes_on_the_results": {"notes": ["Without the coupling, neither edge is a threefold level that lies clear of the other bands, so no split-off energy is given.", "Spins at the valence edge: the band's two branches lie within 1 meV of each other. Near the zone-boundary point k = (0.5, 0, −0.5) they have no splitting that is linear in k, or one with a coefficient under 0.05 eV Å.", "Spins at the conduction edge: the band's two branches lie within 1 meV of each other. Near the zone-boundary point k = (0, 0, 0.5) they have no splitting that is linear in k, or one with a coefficient under 0.05 eV Å."]}, "run_times": {"this_property": ["r²SCAN single point, 2 runs (72 atoms): 9 s (18 k-points) and 26 s (60 k-points) on 16 vCPUs.", "r²SCAN single point with band energies, 3 runs (72 atoms, 18 k-points): from 15 s (bands at 11 k-points) to 27 s (bands at 32 k-points) on 16 vCPUs (AMD EPYC), summing to 67 s.", "r²SCAN+SOC single point with band energies (72 atoms, 18 k-points, with a search for the band edges over many further k-points): 2.1 min on 16 vCPUs (AMD EPYC).", "Together these used 61 vCPU-minutes."]}}